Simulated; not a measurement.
{"series": "Capture at the levels of La_Al–Zr_Al in α-Al₂O₃", "what_changes": "the charge", "about": "These values are gathered from the members' own records, and the series may have further members that aren't given here. A pair of members is compared in the methods that have both. The methods disagree on it if two put it in opposite orders, each by more than any stated margin, and it's otherwise too close to tell if one is within that margin. Signs are counted likewise. A percentage is null where the mean size is within the margin. Agreement between methods doesn't show that they're right.", "quantities": [{"quantity": "the level above the valence band, in eV", "methods_and_checks": ["DFT, in supercells of 120 to 224 sites, with the screened hybrid HSE06, r²SCAN with 1/ε∞ of exact exchange (DD-r²SCAN), the middle-range hybrid HISS and plain r²SCAN. Each has its own band edges and its own curves, along the line between the two charges' minima. A small v is a vacancy. HSE06's levels passed their lab check, missing 55 measured ones, mostly in Si, Ge and GaN, by 0.13 eV on average (10% of the gap), while HISS's and r²SCAN's failed it. HSE06's differences within a host missed by 0.14 eV, nearly their own mean size, its only three in oxides were about 0.4 eV too shallow, and no gate oxide or silicon nitride was checked."], "members": [{"member": "(+3/+2)", "note": "Its own record has further notes. It's outside the gap in r²SCAN.", "HSE06": 0.09, "DD-r²SCAN": 1.1, "HISS": 0.55, "r²SCAN": -0.47}, {"member": "(+2/+1)", "note": "Its own record has further notes. It's outside the gap in r²SCAN.", "HSE06": 0.48, "DD-r²SCAN": 1.45, "HISS": 0.91, "r²SCAN": -0.05}, {"member": "(+1/0)", "HSE06": 6.12, "DD-r²SCAN": 7.12, "HISS": 6.74, "r²SCAN": 5.3}, {"member": "(-1/-2)", "note": "Its own record has further notes. It's outside the gap in r²SCAN.", "HSE06": 7.97, "DD-r²SCAN": 9.22, "HISS": 8.79, "r²SCAN": 7.19}], "agreement": {"margin": 0.03, "all methods": {"on_each_pair's_order": {"agree": 6, "disagree": 0}}, "DD-r²SCAN against HSE06": {"on_each_member's_sign": {"agree": 4, "disagree": 0}, "on_each_pair's_order": {"agree": 6, "disagree": 0}, "mean_difference": 1.06, "mean_absolute_difference_as_percent_of_the_mean_size": 28.9, "mean_absolute_difference_in_changes_between_members_as_percent_of_their_mean_size": 2.9}, "HISS against HSE06": {"on_each_member's_sign": {"agree": 4, "disagree": 0}, "on_each_pair's_order": {"agree": 6, "disagree": 0}, "mean_difference": 0.582, "mean_absolute_difference_as_percent_of_the_mean_size": 15.9, "mean_absolute_difference_in_changes_between_members_as_percent_of_their_mean_size": 4.5}, "r²SCAN against HSE06": {"on_each_pair's_order": {"agree": 6, "disagree": 0}, "mean_difference": -0.672, "mean_absolute_difference_as_percent_of_the_mean_size": 18.3, "mean_absolute_difference_in_changes_between_members_as_percent_of_their_mean_size": 3.7}}}, {"quantity": "the mean of the two charges' relaxation energies, in eV", "methods_and_checks": ["DFT, in supercells of 120 to 224 sites, with the screened hybrid HSE06, r²SCAN with 1/ε∞ of exact exchange (DD-r²SCAN), the middle-range hybrid HISS and plain r²SCAN. Each has its own band edges and its own curves, along the line between the two charges' minima. A small v is a vacancy. These missed their lab check: 20 in HSE06, mostly in GaN, were too large by 0.17 eV on average (53% of their mean), as an offset and not a factor, though changes within a host were good to 28%."], "members": [{"member": "(+3/+2)", "note": "Its own record has further notes. HSE06's and r²SCAN's rest on an extended curve.", "HSE06": 1.4, "DD-r²SCAN": 1.67, "HISS": 1.64, "r²SCAN": 0.58}, {"member": "(+2/+1)", "note": "Its own record has further notes. r²SCAN's rests on an extended curve.", "HSE06": 1.32, "DD-r²SCAN": 1.65, "HISS": 1.63, "r²SCAN": 0.71}, {"member": "(+1/0)", "HSE06": 1.26, "DD-r²SCAN": 1.31, "HISS": 1.31, "r²SCAN": 1.23}, {"member": "(-1/-2)", "note": "Its own record has further notes. r²SCAN's rests on an extended curve.", "HSE06": 1.58, "DD-r²SCAN": 1.65, "HISS": 1.68, "r²SCAN": 1.55}], "agreement": {"margin": 0.03, "all methods": {"on_each_member's_sign": {"agree": 4, "disagree": 0}}, "DD-r²SCAN against HSE06": {"on_each_member's_sign": {"agree": 4, "disagree": 0}, "on_each_pair's_order": {"disagree": 0}, "mean_difference": 0.18, "mean_absolute_difference_as_percent_of_the_mean_size": 12.9, "mean_absolute_difference_in_changes_between_members_as_percent_of_their_mean_size": 100.0}, "HISS against HSE06": {"on_each_member's_sign": {"agree": 4, "disagree": 0}, "on_each_pair's_order": {"agree": 5, "disagree": 0}, "mean_difference": 0.175, "mean_absolute_difference_as_percent_of_the_mean_size": 12.6, "mean_absolute_difference_in_changes_between_members_as_percent_of_their_mean_size": 88.5}, "r²SCAN against HSE06": {"on_each_member's_sign": {"agree": 4, "disagree": 0}, "mean_difference": -0.373, "mean_absolute_difference_as_percent_of_the_mean_size": 26.8, "mean_absolute_difference_in_changes_between_members_as_percent_of_their_mean_size": 283.7}}}, {"quantity": "the classical barrier to capturing an electron, in eV, where the level is in the gap and the curves give one under 2.5", "methods_and_checks": ["DFT, in supercells of 120 to 224 sites, with the screened hybrid HSE06, r²SCAN with 1/ε∞ of exact exchange (DD-r²SCAN), the middle-range hybrid HISS and plain r²SCAN. Each has its own band edges and its own curves, along the line between the two charges' minima. A small v is a vacancy. These missed their lab check: half of 16 in HSE06 were 0.12 to 2.3 eV where the measured activation energy is under 0.09, so a high one doesn't show that the real capture is slow."], "members": [{"member": "(+3/+2)", "note": "Its own record has further notes. HSE06's is over 2.5."}, {"member": "(+2/+1)", "note": "Its own record has further notes. HSE06's is over 2.5."}, {"member": "(+1/0)", "note": "DD-r²SCAN's and HISS's rest on an extended curve."}, {"member": "(-1/-2)", "note": "Its own record has further notes.", "DD-r²SCAN": 0.06}]}, {"quantity": "the classical barrier to capturing a hole, in eV, where the level is in the gap and the curves give one under 2.5", "methods_and_checks": ["DFT, in supercells of 120 to 224 sites, with the screened hybrid HSE06, r²SCAN with 1/ε∞ of exact exchange (DD-r²SCAN), the middle-range hybrid HISS and plain r²SCAN. Each has its own band edges and its own curves, along the line between the two charges' minima. A small v is a vacancy. These missed their lab check: half of 16 in HSE06 were 0.12 to 2.3 eV where the measured activation energy is under 0.09, so a high one doesn't show that the real capture is slow."], "members": [{"member": "(+3/+2)", "note": "Its own record has further notes. HSE06's and DD-r²SCAN's rest on an extended curve.", "DD-r²SCAN": 0.05}, {"member": "(+2/+1)", "note": "Its own record has further notes. HSE06's, DD-r²SCAN's and HISS's rest on an extended curve.", "DD-r²SCAN": 0.0, "HISS": 0.06}, {"member": "(+1/0)", "note": "HSE06's is over 2.5."}, {"member": "(-1/-2)", "note": "Its own record has further notes. HSE06's is over 2.5."}]}]}